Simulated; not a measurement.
{"formula": "Ca2PN3", "space_group": "Cmce", "property": "band gap", "method": {"name": "HSE06, without phonons or spin–orbit coupling, but for the values that name the coupling", "program": "dft", "known_error": "In our tests on 150 semiconductors to which it gave 1 to 4 eV, HSE06 missed the measured gap by 0.3 eV on average, and was up to about 1 eV too narrow in ionic ones."}, "notes": ["Coordinates of k are in the reciprocal axes of the conventional cell."], "values": {"band_gap_eV": 3.9, "gap_type": "indirect", "valence_top_at": "Γ", "conduction_bottom_at": "zone-boundary point k = (0, 1, 0)", "least_direct_gap_eV": 3.94, "least_direct_gap_at": "zone-boundary point k = (0, 1, 0)", "band_gap_with_spin_orbit_eV": 3.9}, "structure": {"cell": {"a": 5.188, "b": 10.301, "c": 11.25}, "sites": [["Ca", "8f", 0, 0.0524, 0.1424], ["Ca", "8f", 0, 0.1377, 0.5741], ["P", "8f", 0, 0.2445, 0.3349], ["N", "8e", 0.25, 0.2887, 0.25], ["N", "8f", 0, 0.0888, 0.3597], ["N", "8f", 0, 0.1603, 0.9496]], "relaxed_in": "r²SCAN", "starting_structure": "a calculated one from the Materials Project"}, "ground_state": {"method": "r²SCAN", "program": "dft", "energy_above_hull_meV_per_atom": 0, "band_gap_eV": 3.09, "magnetic_order": "none"}, "notes_on_the_results": {"notes": ["Spin–orbit coupling doesn't change the gap in r²SCAN on this structure, and so is taken not to change HSE06's."]}, "run_times": {"this_property": ["HSE06 single point (24 atoms, 24 k-points): 29 s on 16 vCPUs (AMD EPYC).", "r²SCAN+SOC single point with band energies (24 atoms, 30 k-points, with a search for the band edges): 8.8 min on 16 vCPUs (AMD EPYC).", "Together these used 2.5 vCPU-hours.", "Of these, the runs added for a study of the band edges with spin–orbit coupling used 2.3 vCPU-hours."]}}